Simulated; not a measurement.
{"formula": "Sr4AgZn3", "space_group": "Pmm2", "property": "relaxed structure and formation energy", "method": {"name": "r²SCAN", "program": "dft", "known_error": "On alloys and other crystals with few anions or none in our tests, it missed measured formation enthalpies by 0.05 eV per atom and volumes by 1.5% on average. Its competing phases and elements may have used any of our builds. Put on one zero, their energies agreed within 0.13 meV per atom in nine of ten, but about one magnetic run in fifty ended in another state."}, "notes": ["A learned potential took the relaxation's first steps, and DFT finished it. No distortion of lower symmetry was looked for, except any that an order of spins or orbitals brings, so the crystal may be unstable against one.", "The hull is built from a list of measured and predicted phases of these elements, in the same method. Most of those were relaxed by a learned potential and then loosely by DFT, which in a few left the potential's cell as it was.", "In our tests the cohesive energies of 22 transition metals missed by 0.4 eV per atom on average, and a compound carries its elements' errors in proportion.", "The states at the Fermi level are averaged over about 0.1 eV.", "A label such as Sr1 counts that element's sites, in the structure's order.", "The formation energy is relative to fcc Sr (ferromagnetic in r²SCAN, unlike the real metal; the moments lower that metal by about 8 meV per Sr atom), fcc Ag and hcp Zn.", "Our list of phases has no other structure of this formula, so none was compared."], "structure": {"cell": {"a": 4.643, "b": 4.581, "c": 11.859}, "sites": [["Sr", "1a", 0, 0, 0], ["Sr", "1b", 0, 0.5, 0.2838], ["Sr", "1c", 0.5, 0, 0.4982], ["Sr", "1d", 0.5, 0.5, 0.7858], ["Ag", "1a", 0, 0, 0.7018], ["Zn", "1b", 0, 0.5, 0.5823], ["Zn", "1c", 0.5, 0, 0.1959], ["Zn", "1d", 0.5, 0.5, 0.0873]], "relaxed_in": "r²SCAN", "before_relaxation": {"source": "a calculated one from the Alexandria database", "space_group": "Pmm2", "cell": {"a": 4.539, "b": 4.65, "c": 12.117}, "sites": [["Sr", "1a", 0, 0, 0], ["Sr", "1b", 0, 0.5, 0.2862], ["Sr", "1c", 0.5, 0, 0.4998], ["Sr", "1d", 0.5, 0.5, 0.7858], ["Ag", "1a", 0, 0, 0.7057], ["Zn", "1b", 0, 0.5, 0.5795], ["Zn", "1c", 0.5, 0, 0.2022], ["Zn", "1d", 0.5, 0.5, 0.0831]]}}, "values": {"formation_energy_eV_per_atom": -0.218, "energy_above_hull_meV_per_atom": 5, "cohesive_energy_eV_per_atom": 2.03, "band_gap_eV": 0.0, "states_at_fermi_level_per_eV_per_atom": 0.78, "unenhanced_sommerfeld_coefficient_mJ_per_K2_per_mol_of_atoms": 1.83, "density_g_per_cm3": 4.31, "volume_Å3_per_atom": 31.53, "magnetic_order": "none", "dimensions_of_bonding": 3, "is_polar": true, "nearest_neighbours_Å": {"Zn–Zn": 2.63, "Ag–Zn": 2.69, "Sr–Zn": 3.28, "Sr–Ag": 3.35}, "neighbours": {"Sr1": "6 Zn (2 at 3.28 and 4 at 3.42 Å), 1 Ag at 3.54 Å and 6 Sr (2 at 4.07 and 4 at 4.13 Å)", "Sr2": "7 Zn (2 at 3.29, 4 at 3.42 and 1 at 3.54 Å) and 6 Sr (2 at 4.07 and 4 at 4.13 Å)", "Sr3": "2 Ag at 3.35 Å, 5 Zn (4 at 3.41 and 1 at 3.58 Å) and 6 Sr (2 at 4.11 and 4 at 4.13 Å)", "Sr4": "3 Zn (2 at 3.35 and 1 at 3.58 Å), 4 Ag at 3.41 Å and 6 Sr (2 at 4.11 and 4 at 4.13 Å)", "Ag": "2 Zn at 2.69 Å (117° apart) and 7 Sr (2 at 3.35, 4 at 3.41 and 1 at 3.54 Å)", "Zn1": "2 Ag at 2.69 Å (117° apart) and 7 Sr (2 at 3.35, 4 at 3.41 and 1 at 3.54 Å)", "Zn2 and Zn3": "2 Zn at 2.63 Å (121° apart) and 7 Sr at 3.28 to 3.58 Å"}, "lowest_mixture_of_other_formulas": [{"formula": "SrZn", "space_group": "Pnma", "share_of_atoms": 0.667, "formation_energy_eV_per_atom": -0.201, "structure_is_from": "the Materials Project"}, {"formula": "Sr4Ag3Zn", "space_group": "Pmm2", "share_of_atoms": 0.333, "formation_energy_eV_per_atom": -0.267, "structure_is_from": "OQMD"}], "energy_above_that_mixture_meV_per_atom": 5}, "notes_on_the_results": {"notes": ["The relaxed crystal is itself among the listed phases, one from Alexandria.", "No lower state came from starting with parallel spins. The relaxation ended with a net 0.16 μB in its cell of 8 atoms, which counts as only a trace, so the final run had no spin."]}, "run_times": {"relaxation_and_ground_state": ["The learned potential PET-MAD, first guess at the structure, which DFT may not use (8 atoms): 13 s on 4 vCPUs (Intel Xeon).", "r²SCAN single point (8 atoms, 40 k-points, spin-polarised): 39 s on 4 vCPUs (AMD EPYC).", "r²SCAN relaxation, 2 runs (8 atoms, 168 k-points, spin-polarised, 6 steps): 41 to 47 s each on 16 vCPUs (AMD EPYC).", "r²SCAN single point, 4 runs (8 atoms): from 15 s (128 k-points, light settings) to 33 s (128 k-points, spin-polarised, light settings) on 4 vCPUs (AMD EPYC), summing to 1.8 min.", "r²SCAN single point with band energies (8 atoms, 196 k-points, bands at 186 k-points): 16 s on 16 vCPUs (AMD EPYC).", "Together these used 38 vCPU-minutes."]}}